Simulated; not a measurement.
{"formula": "CdGa4As4S", "space_group": "R3m", "property": "point defect", "of": {"defect": "S vacancy"}, "method": {"name": "r²SCAN supercell at one k-point, searched from several starting structures in PBEsol, corrected for its size, and set against HSE06's band edges", "program": "VASP 6.6.1, with our DFT code for the band edges and the permittivity, and pydefect 0.10.1 for the correction", "known_error": "Seven anion vacancies' levels were 0.6 eV from measured ones on average; formation energies were 0.5 eV off for Schottky and Frenkel pairs, nearly all in halides, and a like calculation of neutral oxygen vacancies was 0.8 eV off."}, "notes": ["Charges from +2 to −2 were calculated, in a supercell of 70 atoms whose images lie 10.6 Å apart. There, at one mean-value k-point, away from Γ, VASP relaxed 13 defect structures with PBEsol, and then, with r²SCAN, the best at each charge that the defect held. A relaxation stops, often at its first step in the second functional, once it is predicted to gain under 4 meV more in the first or 8 meV in the second, and that gain is counted. One that runs out of steps may have up to 50 meV left. The size correction (after Kumagai and Oba) uses a static permittivity of 12.7 to 13.0 by axis."], "caution": "Some of these results are doubtful; see the notes after them.", "values": {"host_band_gap_eV": 1.24, "stable_charges": [0, -1], "transition_levels": [{"charges": "0/-1", "above_valence_band_eV": 1.09, "below_conduction_band_eV": 0.15}], "formation_energy_with_fermi_level_at_valence_band_top_eV": {"+2": 1.24, "+1": 1.67, "0": 1.14, "-1": 2.23, "-2": 3.55}, "formation_energy_with_fermi_level_in_mid_gap_eV": 1.14, "growth_for_these_energies": {"favours_the_defect": "most", "chemical_potentials_from_elements_at_0_K_eV": {"S": -1.62}, "in_equilibrium_with": ["the phases into which the crystal would decompose, in its place", "elemental Cd", "solid GaAs from the Materials Project"]}, "opposite_growth": {"chemical_potentials_from_elements_at_0_K_eV": {"S": -0.83}, "in_equilibrium_with": ["the phases into which the crystal would decompose, in its place", "elemental As", "solid GaAs from the Materials Project", "solid CdGa₂S₄ from the Materials Project"], "adds_to_formation_energy_eV": 0.79}, "unpaired_electrons": {"0": 0, "-1": 1}}, "structure": {"cell": {"a": 4.02, "c": 49.762}, "sites": [["Cd", "3a", 0, 0, 0], ["Ga", "3a", 0, 0, 0.1997], ["Ga", "3a", 0, 0, 0.4016], ["Ga", "3a", 0, 0, 0.5984], ["Ga", "3a", 0, 0, 0.8006], ["As", "3a", 0, 0, 0.0521], ["As", "3a", 0, 0, 0.2492], ["As", "3a", 0, 0, 0.4512], ["As", "3a", 0, 0, 0.8502], ["S", "3a", 0, 0, 0.6447]], "relaxed_in": "r²SCAN", "starting_structure": "a calculated one from the Materials Project"}, "ground_state": {"method": "r²SCAN", "program": "our DFT code", "energy_above_hull_meV_per_atom": 7, "magnetic_order": "none"}, "notes_on_the_results": {"notes": ["Aligned by the mean electrostatic potential, HSE06's valence-band top lies 0.17 eV below r²SCAN's, and its conduction-band bottom 0.22 eV above r²SCAN's, whose gap is 0.85 eV with the supercell's settings. Unless it is said below, a deep level stays put while those edges move, so its depth changes by that edge's shift.", "No positive state was found to be stable in the gap (though the crossing (+2/0) lies only 0.05 eV inside the valence band).", "At a charge of 0, its nearest Ga (at first 2.30 Å away) moves about 0.25 Å inwards, and its 3 nearest Cd (at first 2.56 Å away) move about 0.5 Å inwards. At a charge of −1, with one unpaired electron, its nearest Ga (at first 2.30 Å away) moves about 0.35 Å inwards, and its 3 nearest Cd (at first 2.56 Å away) move by 0.4 to 0.8 Å inwards.", "At a charge of +2 it or the atoms near it can rearrange, but the best such structure that was found misses being stable by 0.11 eV where it comes nearest: its nearest Ga (at first 2.30 Å away) moves about 0.45 Å outwards, and its 3 nearest Cd (at first 2.56 Å away) move about 0.45 Å outwards.", "These energies put the crystal 7 meV per atom above its competing phases of other formulas, which is within the functional's error, so it is taken as level with them, which narrows the chemical potentials' range or fixes them.", "Not every starting structure settled in the search for a distortion that traps an electron at a charge of +2, so a lower state at a charge of +1 may have been missed.", "These further numbers aren't settled. At a charge of +1 the search for a trapped electron found one that is bound by 0.61 eV, but its level reached the gap's other edge, where this method can't follow it. The distortion that traps the electron costs 0.50 eV, so that its light would peak at 0.13 eV.", "At a charge of +1 and −2, where it isn't stable, the last carriers may be the band's own, which only so small a cell holds near the defect. The level (0/−1) lies inside r²SCAN's own conduction band, and would leave the gap if it moved with that edge to HSE06's.", "The remaining notes are on the crystal's structure and ground state.", "At its size, the gap in r²SCAN is typically 20 to 40% too narrow, by our tests, and can be under half the real one."]}, "run_times": {"this_property": ["Our DFT code, r²SCAN single point (10 atoms, 49 k-points): 11 s on 4 vCPUs (AMD EPYC).", "Our DFT code, HSE06 single point (10 atoms, 100 k-points): 47 min on 16 vCPUs (AMD EPYC).", "Our DFT code, r²SCAN single point with band energies (10 atoms, 100 k-points, bands at 4 k-points): 13 s on 4 vCPUs (AMD EPYC).", "Our DFT code, r²SCAN DFPT Γ-point phonons, permittivity and Born charges with their ground state (10 atoms, 121 k-points, 484-point k-mesh for the density and further k-points of its own for the field's response): 3.7 min on 16 vCPUs (AMD EPYC).", "pydefect, finite-size charge corrections, 17 runs: 2 to 3 s each on 4 vCPUs, summing to 42 s.", "Its runs, timed or not, include those on the perfect crystal, and any on an element, but not those behind its hull of competing phases."]}}